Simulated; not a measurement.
{"formula": "CoC4O4·6H2O", "space_group": "P2_1/c", "property": "electric field gradients and quadrupole couplings", "method": {"name": "r²SCAN+U+rVV10 (U = 2.3 eV on Co)", "program": "dft", "known_error": "In our tests on 74 crystals, none a known magnet or with a U, 83 quadrupole couplings lay typically 10% from the measured ones, but small ones can be far off, and in four salts with nearly degenerate d orbitals Fe's Mössbauer splittings were mostly 1.6 to 3 times too large."}, "notes": ["The gradients are for atoms at rest. Vzz is the tensor's principal value of largest size. A coupling is the size of eQVzz/h, for the isotope's tabulated quadrupole moment Q (Stone, IAEA, INDC(NDS)-0833, 2021). A site's number counts its element's sites in the structure's order.", "The gradients are those of the magnetic state, whose order, uneven filling of the orbitals or slight distortion can give a site a gradient or an asymmetry that the structure's symmetry forbids. Where it makes a site's atoms differ, the largest is given. An NQR line leaves out the hyperfine field of that order, which would split it.", "Our tests had no ²H. Where water or a CH₃, NH₃ or NH₄ group turns, a measured coupling is an average, and can be far smaller.", "The remaining notes are on the crystal's structure and ground state.", "In our tests on oxides, the gap in r²SCAN with a U missed measured ones by 0.5 eV on average, and was about as often too wide as too narrow.", "r²SCAN+U+rVV10 can choose the wrong magnetic order, or give one to a crystal that really has none."], "caution": "Some of these results are doubtful; see the notes after them.", "values": {"sites": {"Co": {"Vzz_1e21_V_per_m2": 10.4, "asymmetry": 0.33, "Vzz_axis": "at 55° to its shortest bond (to O)", "isotope": "59Co", "quadrupole_coupling_size_MHz": 106, "highest_NQR_line_MHz": 22.4}, "H1": {"Vzz_1e21_V_per_m2": 3.52, "asymmetry": 0.1, "isotope": "2H", "quadrupole_coupling_size_MHz": 0.243, "highest_NQR_line_MHz": 0.188}, "H2": {"Vzz_1e21_V_per_m2": 3.15, "asymmetry": 0.11, "isotope": "2H", "quadrupole_coupling_size_MHz": 0.218, "highest_NQR_line_MHz": 0.17}, "H3": {"Vzz_1e21_V_per_m2": 3.33, "asymmetry": 0.11, "isotope": "2H", "quadrupole_coupling_size_MHz": 0.23, "highest_NQR_line_MHz": 0.179}, "H4": {"Vzz_1e21_V_per_m2": 2.87, "asymmetry": 0.13, "isotope": "2H", "quadrupole_coupling_size_MHz": 0.198, "highest_NQR_line_MHz": 0.155}, "H5": {"Vzz_1e21_V_per_m2": 3.45, "asymmetry": 0.12, "isotope": "2H", "quadrupole_coupling_size_MHz": 0.238, "highest_NQR_line_MHz": 0.186}, "H6": {"Vzz_1e21_V_per_m2": 3.01, "asymmetry": 0.15, "isotope": "2H", "quadrupole_coupling_size_MHz": 0.208, "highest_NQR_line_MHz": 0.164}, "C1": {"Vzz_1e21_V_per_m2": 2.98, "asymmetry": 0.15}, "C2": {"Vzz_1e21_V_per_m2": -2.26, "asymmetry": 0.55}, "O1": {"Vzz_1e21_V_per_m2": -12.7, "asymmetry": 0.8, "isotope": "17O", "quadrupole_coupling_size_MHz": 7.86, "highest_NQR_line_MHz": 2.15}, "O2": {"Vzz_1e21_V_per_m2": -11.0, "asymmetry": 0.8, "isotope": "17O", "quadrupole_coupling_size_MHz": 6.81, "highest_NQR_line_MHz": 1.86}, "O3": {"Vzz_1e21_V_per_m2": -10.9, "asymmetry": 0.94, "isotope": "17O", "quadrupole_coupling_size_MHz": 6.74, "highest_NQR_line_MHz": 1.8}, "O4": {"Vzz_1e21_V_per_m2": -12.0, "asymmetry": 0.58, "isotope": "17O", "quadrupole_coupling_size_MHz": 7.46, "highest_NQR_line_MHz": 2.11}, "O5": {"Vzz_1e21_V_per_m2": -13.0, "asymmetry": 0.74, "isotope": "17O", "quadrupole_coupling_size_MHz": 8.04, "highest_NQR_line_MHz": 2.22}}}, "structure": {"cell": {"a": 8.939, "b": 10.305, "c": 4.987, "beta": 95.78}, "sites": [["Co", "2a", 0, 0, 0], ["H", "4e", 0.0048, 0.2456, 0.8156], ["H", "4e", 0.1457, 0.5685, 0.0805], ["H", "4e", 0.1656, 0.1801, 0.8772], ["H", "4e", 0.2237, 0.6359, 0.343], ["H", "4e", 0.3765, 0.7254, 0.6752], ["H", "4e", 0.4865, 0.6655, 0.4808], ["C", "4e", 0.3137, 0.0562, 0.2507], ["C", "4e", 0.4436, 0.0166, 0.4317], ["O", "4e", 0.0619, 0.1656, 0.7979], ["O", "4e", 0.1243, 0.6117, 0.2491], ["O", "4e", 0.1879, 0.0066, 0.2895], ["O", "4e", 0.3351, 0.1354, 0.0677], ["O", "4e", 0.3813, 0.6936, 0.4913]], "relaxed_in": "r²SCAN+U+rVV10 (U = 2.3 eV on Co)", "starting_structure": "a calculated one from the Open Quantum Materials Database"}, "ground_state": {"method": "r²SCAN+U+rVV10", "program": "dft", "energy_above_hull_meV_per_atom": 121, "magnetic_order": "ferromagnetic", "kind_of_order_is_decided_in_this_method": false}, "notes_on_the_results": {"notes": ["By Löwdin's projections, Co's d orbitals hold 7.21 electrons, and dxy + dx²−y² − (dxz + dyz)/2 − dz² is +0.40, with z along the axis of Vzz. These counts move charge from anions to cations, so they compare only between sites with like neighbours, and to about 0.03 electron. A positive imbalance makes Vzz more positive, but uneven p orbitals, which aren't counted, often outweigh it.", "Where the asymmetry is near 1, Vzz's sign and axis say little.", "The remaining notes are on the crystal's structure and ground state.", "The magnetic order is undecided, since the lowest states are too close to rank with confidence.", "The electrons with a U may settle in several states, and this is the lowest that a search found in this cell."]}, "run_times": {"this_property": ["r²SCAN+U+rVV10 single point with electric field gradients (54 atoms, 96 k-points, spin-polarised): 2.5 min on 16 vCPUs (Intel Xeon).", "r²SCAN+U+rVV10 single point (54 atoms, 96 k-points, spin-polarised): 3.2 min on 16 vCPUs (Intel Xeon).", "Together these used 91 vCPU-minutes."]}}